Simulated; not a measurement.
{"formula": "ErCuGe", "space_group": "P6_3mc", "property": "surface energy and work function", "of": {"face": "(0 0 0 1)", "terminations": ["half a plane of Er, with Cu at 1.50 Å beneath it as cut", "half a plane of Er, with Ge at 1.59 Å beneath it as cut"]}, "method": {"name": "r²SCAN on a slab", "program": "our DFT code", "known_error": "In our r²SCAN tests, work functions were 0.2 eV too low on average and up to 0.7 (37 faces of 16 crystals), and five elements' mean surface energies within 21% of measurement; compounds' are untested."}, "notes": ["The surface stress is rough: in our test on one face of a metal, it went from 0.8 to 1.9 N/m with the mesh and the thickness.", "The cut leaves half of one plane on each side, and a face that ends in a whole plane can have very different values.", "The slab's two sides differ, so its energy and stress are their means, and any pair of numbers is in the order of the terminations.", "The slab is bare and stoichiometric. A learned potential (PET-OMat) chose its cut and starting positions, from which r²SCAN relaxed it, with its middle held. A reconstruction may have been missed, and no other thickness was tried.", "The remaining notes are on the crystal's structure and ground state.", "Er is calculated as trivalent, with its 4f electrons held in the core, so their moment and levels are left out. Its PAW file is pslibrary's, regenerated with an added f projector that was set by agreement with VASP."], "values": {"mean_surface_energy_J_per_m2": 1.72, "work_function_eV": [2.44, 2.35], "mean_tensile_surface_stress_averaged_over_directions_N_per_m": 1.2, "outer_atoms_move_out_from_slab_middle_A": [{"Er": -0.24}, {"Er": -0.17}]}, "structure": {"cell": {"a": 4.21, "c": 7.103}, "sites": [["Er", "2a", 0, 0, 0], ["Cu", "2b", "1/3", "2/3", 0.2109], ["Ge", "2b", "1/3", "2/3", 0.7762]], "relaxed_in": "r²SCAN", "starting_structure": "a calculated one from the Materials Project", "slab": {"atoms": 24, "thickness_A": 14.2, "surface_cell": {"a": 4.21, "b": 7.29, "gamma": 90.0}}}, "ground_state": {"method": "r²SCAN", "program": "our DFT code", "energy_above_hull_meV_per_atom": 0, "magnetic_order_without_4f_moments": "none"}, "notes_on_the_results": {"notes": ["The cut breaks 19.5 Er–Cu (2.86 to 3.18 Å), 19.5 Er–Ge (2.90 to 3.12 Å) and 6.5 Er–Er (3.55 Å) bonds per nm², besides 6.5 Cu–Ge (3.09 Å) contacts, for the two new faces together.", "Another cut of this face gives 1.72 J/m², as the mean of its two sides."]}, "run_times": {"this_property": ["The learned potential PET-OMat, first guess at the structure, which DFT may not use (6 atoms): 10 s on 4 vCPUs (AMD EPYC).", "The learned potential PET-OMat, screening and relaxations of candidate slabs, 3 runs (at most 112 atoms): from 35 s (1 face) to 3.2 min (13 faces) on 16 vCPUs, summing to 4.7 min.", "Our DFT code, r²SCAN relaxation in a fixed cell, 2 runs (cell with vacuum): 3.3 min (30 atoms, 36 k-points, 10 steps) and 6.1 min (60 atoms, 20 k-points, 7 steps) on 16 vCPUs (AMD EPYC).", "Our DFT code, r²SCAN single point (30 atoms, 78 k-points, cell with vacuum): 5 s on one H100 GPU.", "Our DFT code, r²SCAN single point, 3 runs: from 20 s (6 atoms, 1,690 k-points) to 5.3 min (12 atoms, 1,092 k-points) on 4 vCPUs, summing to 6.4 min.", "Our DFT code, r²SCAN single point (60 atoms, 42 k-points, cell with vacuum): 4.2 min on 16 vCPUs (AMD EPYC).", "Our DFT code, r²SCAN relaxation in a fixed cell, 4 runs (cell with vacuum): from 15 s (12 atoms, 81 k-points, 4 steps) to 1.7 min (24 atoms, 54 k-points, 5 steps) on 16 vCPUs, summing to 3.4 min.", "Our DFT code, r²SCAN single point, 2 runs: 70 s (12 atoms, 169 k-points, cell with vacuum) and 98 s (6 atoms, 1,872 k-points) on 4 vCPUs (Intel Xeon).", "Our DFT code, r²SCAN single point, 4 runs: from 20 s (12 atoms, 1,040 k-points) to 1.7 min (24 atoms, 104 k-points, cell with vacuum) on 16 vCPUs, summing to 4.0 min.", "Together these used 7.5 vCPU-hours and 5 s of an H100.", "These runs were for 6 cuts of its faces together."]}}